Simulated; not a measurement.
{"formula": "Ca2Mg2Pd15", "space_group": "R-3m", "property": "electric field gradients and quadrupole couplings", "method": {"name": "r²SCAN", "program": "our DFT code", "known_error": "In our tests on 74 crystals, 83 quadrupole couplings of various elements lay typically 10% from the measured ones, and within 25% four times in five, though small ones can be far off."}, "notes": ["The gradients are for atoms at rest. Vzz is the tensor's principal value of largest size. A coupling is the size of eQVzz/h, for the isotope's tabulated quadrupole moment Q (Stone, IAEA, INDC(NDS)-0833, 2021). A site's number counts its element's sites in the structure's order."], "caution": "Some of these results are doubtful; see the notes after them.", "structure": {"cell": {"a": 9.068, "c": 13.693}, "sites": [["Ca", "6c", 0, 0, 0.3518], ["Mg", "6c", 0, 0, 0.1028], ["Pd", "9d", 0.5, 0, 0.5], ["Pd", "18f", 0.3025, 0, 0], ["Pd", "18h", 0.1661, 0.8339, 0.4877]], "relaxed_in": "r²SCAN", "starting_structure": "a calculated one from the Alexandria database"}, "values": {"sites": {"Ca": {"Vzz_1e21_V_per_m2": 2.33, "asymmetry": 0.0, "isotope": "43Ca", "quadrupole_coupling_size_MHz": 2.3, "highest_NQR_line_MHz": 0.493}, "Mg": {"Vzz_1e21_V_per_m2": 1.57, "asymmetry": 0.0, "Vzz_axis": "along c (towards a neighbouring Mg)", "isotope": "25Mg", "quadrupole_coupling_size_MHz": 7.54, "highest_NQR_line_MHz": 2.26}, "Pd1": {"Vzz_1e21_V_per_m2": 4.38, "asymmetry": 0.21, "isotope": "105Pd", "quadrupole_coupling_size_MHz": 69.9, "highest_NQR_line_MHz": 20.8}, "Pd2": {"Vzz_1e21_V_per_m2": 1.2, "asymmetry": 0.64, "isotope": "105Pd", "quadrupole_coupling_size_MHz": 19.2, "highest_NQR_line_MHz": 5.4}, "Pd3": {"Vzz_1e21_V_per_m2": 6.52, "asymmetry": 0.08, "isotope": "105Pd", "quadrupole_coupling_size_MHz": 104, "highest_NQR_line_MHz": 31.2}}}, "ground_state": {"method": "r²SCAN", "program": "our DFT code", "energy_above_hull_meV_per_atom": 69, "magnetic_order": "none"}, "notes_on_the_results": {"notes": ["The gradient at Pd1, Pd2 and Pd3 is what is left of large parts that cancel. In our repeats of gradients over 0.3 × 10²¹ V/m² that passed our other checks, our DFT code's and VASP's sizes differed by over a quarter at 3 of 36 sites of Pd and 12 of 55 of Pt.", "At Ca, Pd1, Pd2 and Pd3, a coarser mesh of k-points may change the gradient by up to a quarter, or by 0.04 × 10²¹ V/m² where it is small."]}, "run_times": {"this_property": ["Our DFT code, r²SCAN single point with electric field gradients, 2 runs (19 atoms): 10 s (7×7×7 k-mesh) and 17 s (9×9×9 k-mesh) on 16 vCPUs (AMD EPYC)."]}}